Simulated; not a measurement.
{"material": "amorphous SiO₂/largely crystalline HfO₂ with an oxide layer of 50% Ba and 50% Nb", "family": "dipole layers between amorphous silica and largely crystalline hafnia", "design": {"dopant": "Ba", "codopant": "Nb", "share": 50}, "added_cations_1e14_per_cm2": {"Ba": 3.63, "Nb": 3.63}, "method": "Learned potentials made this structure. NEP89 quenched the two films, and PET-MAD relaxed them, and then, with every mass set to 25 u, melted the middle of the stack at 5000 K, held it at 3200 K for 4.5 ps, cooled it to 1400 K in 9 ps and then to 100 K, and relaxed it. r²SCAN at 500 eV (PAW, Γ point, dipole correction) then relaxed it for up to 12 steps, towards 0.12 eV/Å. Atoms tagged 0 stayed where the potentials put them, and those tagged 2 moved as one body. The undoped stacks' and crystalline oxides' values were calculated beforehand in the DFT code, with the same PAW files. A threshold shift is the vacuum step of a blank, which is the same stack with a layer of HfO₂, less this stack's.", "check_against_measurements": "This method missed its check: for six elements, differences between mean shifts were 0.32 V off, where 0.25 was allowed and predicting no change gives 0.44. That supports a large change's direction, and not its size. The other quantities are unchecked. No measured shift was compared for Ba. No measured shift was compared for Nb.", "limits": "There is no silicon channel, gate metal or fixed charge, and the layer was put at the interface by hand. The potentials have no explicit long-range electrostatics. PET-MAD's energies favour large dipoles more than r²SCAN's do, so it probably exaggerates differences between layers. The slab's free faces can set its gap. The melt's height is fixed by an assumed volume for each oxide, which the added thickness mostly repeats.", "note": "This is one small glass. Its step scatters from glass to glass by 0.6 to 1.2 V, depending on the layer, so only the mean of many is a prediction. A state's shares are as the DFT code divides it among the atoms, and another division would give other shares.", "zero_of_the_shifts": "The blank only adds HfO₂ to HfO₂, which should shift nothing, yet its vacuum step lies 0.26 ± 0.05 V from that of the stack with no layer, for an unknown cause. So the zero of these shifts is unsure by about that much, and those from the blank were mostly more negative than the measured ones.", "threshold_shift_of_all_cells_V": {"mean": -0.804, "standard_error": 0.074, "cells": 128, "mean_from_the_stack_with_no_layer": -0.539}, "r2SCAN": {"vacuum_step_hafnia_less_silica_eV": -2.283, "slab_gap_eV": 1.932, "highest_filled_state_shares": {"O": 0.92, "Si": 0.08, "Hf": 0.0, "Nb": 0.0, "Ba": 0.0}, "lowest_empty_state_shares": {"O": 0.33, "Si": 0.01, "Hf": 0.01, "Nb": 0.63, "Ba": 0.01}, "threshold_shift_V": 1.509, "largest_force_left_eV_per_angstrom": 0.084, "dopants": {"Ba": {"effective_coordination_number": 6.12, "oxygen_bond_angstrom": 2.748, "share_of_its_oxygens_on_Si": 0.48, "share_of_its_oxygens_on_Hf": 0.35}, "Nb": {"effective_coordination_number": 4.7, "oxygen_bond_angstrom": 1.922, "share_of_its_oxygens_on_Si": 0.33, "share_of_its_oxygens_on_Hf": 0.39}}, "Si_O_Si_bridges": 44, "oxygens_on_one_Si": 9, "O_O_bonds": 0}, "structure_from_the_learned_potentials": {"cell_angstrom": [10.5, 10.5, 30.0], "elements": "O O O O O O Si O O O O Si O Si O O O O O O Si Si O O O Si O O Si Si O O Si O O O Si Si O O O Si O Si O Si O O O O O Si Si Si O O Si Si O Si O Si O Si O O O Si O O O Si O O O Hf O O O Hf Hf Hf O O O Hf Hf O O O O O O O O O O O Hf O O Hf O Hf O Hf O O Hf Hf O O Hf O O Hf Hf Hf O O O O O Hf Hf Hf O O O O O O Hf O O O Hf Hf O O Hf Hf O O O Nb Ba Nb O O O O Ba O O O Nb O O O Nb Ba O Ba O O", "tags": "1000110101101101010001000110101111010011010010111001100011011011001000101211222212112122121222211111122121122121211221122221211112122112111222121111111111111111111111", "positions_angstrom": [[0.669, 9.314, 15.146], [0.661, 9.747, 8.292], [6.392, 0.08, 6.027], [7.056, 6.276, 7.917], [8.836, 8.535, 12.789], [6.599, 4.439, 9.808], [3.548, 4.322, 8.539], [9.064, 10.27, 10.743], [1.014, 5.761, 5.669], [2.985, 8.517, 7.35], [2.298, 8.516, 10.052], [2.032, 4.522, 5.968], [3.781, 6.894, 11.758], [6.319, 9.346, 10.03], [0.21, 8.219, 6.174], [8.662, 2.017, 9.608], [8.786, 9.761, 7.017], [3.645, 5.347, 9.75], [6.623, 9.384, 8.441], [3.448, 2.837, 9.186], [7.683, 5.137, 8.848], [3.465, 8.39, 11.199], [4.848, 4.446, 7.57], [6.923, 8.059, 6.092], [3.56, 4.6, 5.316], [10.188, 6.413, 9.66], [5.017, 4.468, 11.858], [0.083, 6.417, 8.08], [2.324, 9.218, 8.537], [8.781, 2.547, 8.041], [7.358, 8.261, 10.66], [2.48, 4.598, 12.051], [7.841, 8.434, 14.086], [3.394, 0.063, 15.224], [0.452, 0.403, 5.914], [9.249, 1.193, 19.158], [10.4, 6.648, 6.47], [6.131, 1.59, 6.594], [0.727, 5.384, 10.356], [0.35, 3.455, 14.613], [1.228, 3.154, 5.519], [0.884, 4.572, 11.751], [7.602, 1.926, 7.154], [0.953, 1.858, 6.48], [10.034, 7.845, 10.45], [5.069, 4.354, 5.963], [8.727, 5.781, 9.875], [4.833, 8.96, 10.534], [6.859, 2.513, 11.54], [2.431, 1.623, 7.09], [10.278, 2.245, 7.534], [7.959, 1.253, 10.935], [6.518, 4.07, 11.379], [3.51, 1.493, 8.282], [5.62, 2.829, 5.642], [5.017, 1.381, 7.748], [8.837, 8.71, 11.162], [7.434, 5.402, 13.905], [8.871, 6.285, 5.984], [3.74, 5.331, 11.364], [0.38, 3.043, 11.854], [7.275, 6.494, 6.325], [8.784, 5.022, 14.709], [10.374, 5.029, 14.407], [2.263, 4.556, 7.58], [8.531, 4.134, 7.909], [6.635, 0.314, 10.654], [10.399, 9.663, 6.846], [6.222, 5.468, 5.57], [3.064, 0.186, 9.091], [2.471, 9.734, 19.408], [7.186, 9.444, 6.906], [4.042, 1.462, 21.072], [4.051, 10.289, 24.672], [0.346, 9.318, 20.664], [9.339, 8.012, 20.432], [9.288, 2.642, 22.67], [7.548, 7.849, 24.626], [7.554, 10.292, 24.674], [5.799, 3.89, 24.254], [7.713, 5.296, 19.163], [7.55, 1.231, 23.149], [9.455, 9.254, 18.353], [9.644, 4.122, 19.399], [4.049, 2.596, 24.621], [9.14, 2.557, 20.558], [4.054, 6.476, 23.148], [9.301, 0.112, 22.86], [4.27, 5.797, 17.389], [4.048, 5.039, 24.68], [4.002, 7.096, 20.888], [2.294, 2.636, 22.669], [0.554, 5.036, 24.684], [9.296, 7.89, 22.668], [5.803, 0.113, 22.857], [4.353, 3.739, 19.812], [2.058, 4.626, 20.238], [5.953, 9.016, 18.89], [2.504, 2.684, 20.51], [7.695, 6.639, 20.974], [0.585, 1.703, 20.974], [5.803, 9.141, 24.246], [5.796, 2.639, 22.666], [3.839, 5.635, 19.359], [7.549, 5.041, 24.684], [7.506, 0.011, 19.017], [7.718, 9.174, 20.623], [0.544, 2.594, 24.624], [9.298, 3.891, 24.258], [6.046, 7.876, 20.496], [5.802, 5.36, 22.864], [6.081, 1.35, 18.869], [7.551, 6.479, 23.154], [6.292, 4.476, 14.624], [0.076, 5.435, 12.856], [2.304, 9.138, 24.247], [0.554, 6.473, 23.152], [0.731, 0.296, 19.151], [2.207, 6.956, 18.904], [2.31, 7.885, 22.662], [7.543, 2.598, 24.627], [4.058, 7.847, 24.62], [9.302, 5.364, 22.872], [2.113, 8.208, 20.521], [4.05, 1.227, 23.146], [0.61, 5.501, 19.121], [0.511, 6.738, 20.953], [7.502, 4.934, 12.362], [1.972, 1.9, 18.824], [0.559, 7.844, 24.618], [5.058, 2.66, 16.432], [2.302, 5.358, 22.862], [9.302, 9.142, 24.252], [1.159, 0.791, 13.37], [7.518, 1.322, 21.052], [0.552, 10.285, 24.677], [5.773, 2.402, 20.454], [2.485, 6.01, 16.168], [5.848, 6.192, 19.403], [2.299, 0.11, 22.858], [0.55, 1.226, 23.151], [2.3, 3.89, 24.254], [7.728, 0.07, 16.938], [5.803, 7.888, 22.662], [3.081, 7.825, 15.329], [10.254, 1.87, 13.601], [0.914, 0.808, 10.57], [2.316, 9.339, 14.412], [7.337, 3.772, 20.376], [6.845, 4.739, 17.432], [0.542, 0.392, 17.147], [8.751, 8.482, 15.452], [6.713, 1.504, 14.345], [9.305, 6.612, 18.888], [2.87, 9.18, 12.504], [0.715, 6.043, 15.284], [9.491, 9.928, 16.498], [1.569, 4.824, 17.527], [7.091, 6.96, 14.097], [3.531, 4.632, 15.304], [5.325, 4.402, 16.275], [2.282, 2.262, 16.312], [8.792, 1.468, 12.419], [5.247, 9.022, 16.452], [9.376, 1.025, 15.039], [6.684, 9.532, 14.219]]}, "structure_after_r2SCAN": {"cell_angstrom": [10.5, 10.5, 30.0], "elements": "O O O O O O Si O O O O Si O Si O O O O O O Si Si O O O Si O O Si Si O O Si O O O Si Si O O O Si O Si O Si O O O O O Si Si Si O O Si Si O Si O Si O Si O O O Si O O O Si O O O Hf O O O Hf Hf Hf O O O Hf Hf O O O O O O O O O O O Hf O O Hf O Hf O Hf O O Hf Hf O O Hf O O Hf Hf Hf O O O O O Hf Hf Hf O O O O O O Hf O O O Hf Hf O O Hf Hf O O O Nb Ba Nb O O O O Ba O O O Nb O O O Nb Ba O Ba O O", "tags": "1000110101101101010001000110101111010011010010111001100011011011001000101211222212112122121222211111122121122121211221122221211112122112111222121111111111111111111111", "positions_angstrom": [[0.785, 9.568, 15.142], [0.661, 9.747, 8.292], [6.392, 0.08, 6.027], [7.056, 6.276, 7.917], [8.957, 8.633, 12.754], [6.611, 4.428, 9.806], [3.548, 4.322, 8.539], [9.07, 10.298, 10.666], [1.014, 5.761, 5.669], [2.984, 8.52, 7.347], [2.301, 8.526, 10.054], [2.032, 4.522, 5.968], [3.753, 6.936, 11.762], [6.341, 9.38, 10.029], [0.21, 8.219, 6.174], [8.679, 2.053, 9.607], [8.786, 9.761, 7.017], [3.693, 5.356, 9.743], [6.623, 9.384, 8.441], [3.448, 2.837, 9.186], [7.683, 5.137, 8.848], [3.483, 8.433, 11.174], [4.848, 4.446, 7.57], [6.923, 8.059, 6.092], [3.56, 4.6, 5.316], [10.194, 6.425, 9.64], [5.084, 4.554, 11.881], [0.083, 6.417, 8.08], [2.329, 9.214, 8.532], [8.781, 2.547, 8.041], [7.376, 8.305, 10.688], [2.534, 4.594, 12.012], [7.955, 8.61, 14.043], [3.558, 0.368, 15.076], [0.452, 0.403, 5.914], [9.459, 1.707, 18.974], [10.4, 6.648, 6.47], [6.131, 1.59, 6.594], [0.808, 5.415, 10.243], [0.448, 3.646, 14.459], [1.228, 3.154, 5.519], [0.955, 4.652, 11.647], [7.602, 1.926, 7.154], [0.953, 1.858, 6.48], [10.044, 7.856, 10.42], [5.069, 4.354, 5.963], [8.747, 5.77, 9.872], [4.858, 8.974, 10.513], [6.928, 2.569, 11.602], [2.431, 1.623, 7.09], [10.278, 2.245, 7.534], [7.983, 1.281, 10.923], [6.574, 4.124, 11.392], [3.51, 1.493, 8.282], [5.62, 2.829, 5.642], [5.017, 1.381, 7.748], [8.875, 8.749, 11.126], [7.569, 5.586, 13.82], [8.871, 6.285, 5.984], [3.79, 5.374, 11.354], [0.388, 3.144, 11.75], [7.275, 6.494, 6.325], [8.943, 5.289, 14.613], [10.513, 5.231, 14.25], [2.263, 4.556, 7.58], [8.531, 4.134, 7.909], [6.645, 0.365, 10.638], [10.399, 9.663, 6.846], [6.222, 5.468, 5.57], [3.064, 0.186, 9.091], [2.68, 10.24, 19.172], [7.186, 9.444, 6.906], [4.277, 2.029, 20.886], [4.288, 10.888, 24.484], [0.589, 9.867, 20.506], [9.564, 8.578, 20.206], [9.525, 3.242, 22.482], [7.785, 8.448, 24.438], [7.791, 10.891, 24.487], [6.036, 4.489, 24.066], [7.936, 5.826, 18.989], [7.787, 1.831, 22.961], [9.655, 9.686, 18.272], [9.877, 4.647, 19.24], [4.286, 3.195, 24.434], [9.365, 3.079, 20.366], [4.291, 7.076, 22.96], [9.538, 0.712, 22.673], [4.471, 6.262, 17.187], [4.285, 5.639, 24.492], [4.233, 7.634, 20.716], [2.531, 3.235, 22.481], [0.791, 5.635, 24.496], [9.533, 8.489, 22.481], [6.04, 0.712, 22.669], [4.584, 4.284, 19.588], [2.296, 5.167, 20.078], [6.104, 9.588, 18.751], [2.73, 3.23, 20.311], [7.93, 7.195, 20.779], [0.814, 2.259, 20.795], [6.04, 9.74, 24.059], [6.034, 3.239, 22.478], [4.07, 6.177, 19.172], [7.786, 5.64, 24.496], [7.689, 0.533, 18.821], [7.932, 9.721, 20.446], [0.781, 3.193, 24.437], [9.535, 4.49, 24.071], [6.271, 8.43, 20.321], [6.039, 5.96, 22.676], [6.338, 1.932, 18.684], [7.788, 7.079, 22.966], [6.48, 4.628, 14.568], [0.144, 5.582, 12.685], [2.542, 9.737, 24.059], [0.792, 7.073, 22.964], [0.945, 0.819, 18.981], [2.447, 7.47, 18.716], [2.547, 8.484, 22.474], [7.78, 3.197, 24.439], [4.295, 8.446, 24.432], [9.539, 5.963, 22.684], [2.343, 8.741, 20.322], [4.288, 1.826, 22.959], [0.829, 6.023, 18.963], [0.74, 7.299, 20.756], [7.587, 5.047, 12.299], [2.178, 2.419, 18.64], [0.796, 8.444, 24.431], [5.179, 3.024, 16.443], [2.539, 5.957, 22.674], [9.539, 9.742, 24.064], [1.292, 0.936, 13.287], [7.738, 1.884, 20.882], [0.789, 10.884, 24.49], [6.006, 2.967, 20.266], [2.677, 6.345, 15.956], [6.078, 6.775, 19.179], [2.536, 0.709, 22.67], [0.787, 1.825, 22.964], [2.537, 4.489, 24.066], [7.904, 0.418, 16.787], [6.04, 8.488, 22.474], [3.216, 8.168, 15.194], [10.373, 2.032, 13.46], [0.871, 0.914, 10.421], [2.422, 9.675, 14.309], [7.57, 4.328, 20.215], [7.035, 5.159, 17.316], [0.699, 0.816, 16.992], [8.839, 8.744, 15.416], [6.829, 1.69, 14.384], [9.534, 7.114, 18.691], [2.953, 9.302, 12.458], [0.934, 6.245, 15.039], [9.696, 10.237, 16.365], [1.775, 5.287, 17.393], [7.187, 7.135, 14.049], [3.752, 4.951, 15.162], [5.504, 4.739, 16.199], [2.479, 2.633, 16.116], [8.908, 1.494, 12.345], [5.41, 9.169, 16.332], [9.512, 1.234, 14.928], [6.795, 9.711, 14.117]]}, "run_times": ["melt and quench of 2 cells with the learned potential PET-MAD, 64 runs (166 atoms): 2,887 to 5,037 s each on 4 vCPUs (AMD EPYC, Intel Xeon).", "r²SCAN relaxation, 128 runs (166 atoms): 111 to 1,310 s each on 16 vCPUs (AMD EPYC, Intel Xeon).", "HSE06 single point, 4 runs (166 atoms): 377 to 458 s each on 16 vCPUs (AMD EPYC)."]}